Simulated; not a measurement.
{"formula": "KNpCl6", "space_group": "R-3", "property": "magnetic ground state among collinear orders", "method": {"name": "r²SCAN+rVV10", "program": "dft", "known_error": "On compounds of Ce, Yb and the actinides in our tests, it told rightly whether a magnet has a net moment or is an antiferromagnet in 29 of 41, and gave moments to 30 of 43 that have no magnetic order."}, "notes": ["The moments are spins alone, and a site's is that within a sphere whose radius is about 0.4 of its atom's shortest bond.", "The values with spin–orbit coupling rest on a further run, with no atom moved and the spins started along c. All the others leave it out. A small change in an actinide's spin doesn't show that the coupling matters little.", "A partly filled 5f shell has several states in r²SCAN, and a calculation can end in one that is up to 0.1 eV per atom above the lowest, with another gap and another ranking of the magnetic orders.", "The moments on neptunium are the spins alone, without the orbital moment, which opposes the spin and is usually as large or larger. The real moments on neptunium, and their order, may be quite different, or they may vanish.", "r²SCAN puts the filled 5f levels of neptunium too high and the empty ones too low, so the real gap may be much wider than r²SCAN's, as it was by 1.5 to 2 eV in our tests of three dioxides.", "With spin–orbit coupling a gap in r²SCAN+rVV10 is usually too narrow, so it needn't be nearer the real one than the gap without."], "caution": "Some of these results are doubtful; see the notes after them.", "values": {"magnetic_order": "antiferromagnetic", "kind_of_order_is_decided_in_this_method": false, "net_moment_μB_per_formula_unit": 0.0, "site_moments_μB": {"Np": [2.15, -2.15], "Cl": [0.05, -0.05]}, "with_spin_orbit": {"sizes_of_spin_moments_μB": {"Np": 1.99}}, "without_it_on_the_same_k_points": {"sizes_of_spin_moments_μB": {"Np": 2.15}}, "list_of_orders_from_another_structure_or_filling": [{"order": "the ground state's order (spins opposed in 1/3 of the Np–Np pairs at 6.18 Å)", "energy_meV_per_magnetic_atom": -254}, {"order": "spins opposed in 2/3 of the Np–Np pairs at 6.18 Å", "energy_meV_per_magnetic_atom": -254}, {"order": "parallel spins", "energy_meV_per_magnetic_atom": 0}, {"order": "spins opposed in all of the Np–Np pairs at 6.18 Å", "energy_meV_per_magnetic_atom": 22}]}, "structure": {"cell": {"a": 9.496, "c": 8.677}, "sites": [["K", "3a", 0, 0, 0], ["Np", "3b", 0, 0, 0.5], ["Cl", "18f", 0.0586, 0.2366, 0.6719]], "relaxed_in": "r²SCAN+rVV10", "starting_structure": "a calculated one, made by putting other elements into a structure from the Materials Project or the Crystallography Open Database and relaxing it with the learned potential PET-OMat"}, "ground_state": {"method": "r²SCAN+rVV10", "program": "dft", "energy_above_hull_meV_per_atom": 9}, "notes_on_the_results": {"notes": ["By their coarse meshes of k-points, the list's energies can be several meV off.", "The crystal's strongest bonds, judged by their lengths, formed chains before its relaxation, and now form a three-dimensional network.", "The magnetic order is undecided, since the lowest states are too close to rank with confidence. One of them has a net moment of 2.0 μB per formula unit, and the values are for another. Spins are opposed in 1/3 of the Np–Np pairs at 6.20 Å and in 2/3 at 7.97 Å. The spins form alternating (101) layers, 6.0 Å apart. With its spins parallel, the net moment is 2.00 μB per formula unit, which counts the spin outside the spheres too.", "This is the lowest state found from ten collinear starts. The list's distances and energies, per Np, are from rougher runs with fewer k-points, on the structure to which parallel spins first relaxed. With the two compared states relaxed and with the full k-points, this state lies 0.3 meV per Np below parallel spins. The gap depends on the order: in r²SCAN+rVV10 and on the same k-points, another state, with a net moment of 2.0 μB per formula unit, has a gap that is 0.16 eV narrower. The list leaves out the state without moments, which lies at +697. In the list, the states at 0 and +22 are metals.", "The starting structure's symmetry leaves electrons in a partly filled degenerate level, which this order's lower symmetry splits. Parallel spins weren't found with the same distortion, so the small difference between the two may hold more than a coupling of the spins.", "Spin–orbit coupling, which the search of orders leaves out, splits an f shell's levels by itself, so the real crystal may gain nothing by distorting.", "In its magnetic order, a distortion strains the crystal by up to 1.0% and shifts atoms by up to 0.04 Å, which is averaged out in the structure that is given.", "The list is from before parallel spins gained 258 meV per Np, so its differences hold much of that gain, and aren't couplings of the spins."]}}